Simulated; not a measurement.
{"series": "Core levels after adsorption of CCTBA on monoclinic HfO₂(-111)", "what_changes": "how the surface is ended", "about": "These values are gathered from the members' own records, and the series may have further members that aren't given here. A pair of members is compared in the methods that have both. The methods disagree on it if two put it in opposite orders, each by more than any stated margin, and it's otherwise too close to tell if one is within that margin. Signs are counted likewise. A percentage is null where the mean size is within the margin. Agreement between methods doesn't show that they're right.", "quantities": [{"quantity": "Co 2p3/2 binding energy from the clean face's vacuum level, in eV", "methods_and_checks": ["Plane-wave PAW DFT in VASP 6.6.1, as the difference of total energies with and without a core hole, corrected on a surface for the hole's periodic images. Each functional takes the same structure, which r²SCAN+rVV10 in our DFT code relaxed, mostly from a learned potential's proposal. Each element's binding energies are tied to one measured line, so the functionals' agreement on their size shows little, and it's their changes between members that test them. The runs have a frozen core, and on our test molecules r²SCAN's 2p shifts of Al, Si, P and S were on average 6 to 7% larger than all-electron PySCF's, by up to 0.6 eV, and some metals' were off by as large a share or more. A small shift whose initial- and final-state parts nearly cancel can be off by a larger one. A member with unlike atoms of an element gives the sort that its note names. Unless the quantity names an element, that atom can be of another element from one member to the next, as the one that binds comes first. Outside metals each face has its own zero, its vacuum level, so a change of binding energy between faces includes that of their potentials, and spectra wouldn't show it as it stands. Members can differ in their site and coverage, and their own records have the known errors."], "members": [{"member": "bare monoclinic HfO₂(-111)", "note": "2p3/2 of Co in CCTBA, bonded to 5 C and Co; its sort is unchecked against measurements", "r²SCAN": 785.68, "HSE06": 785.66, "PBEsol": 785.55}, {"member": "fluorinated monoclinic HfO₂(-111), with 18.3 F per nm²", "note": "2p3/2 of Co in CCTBA, bonded to 5 C and Co; its sort is unchecked against measurements", "r²SCAN": 786.89, "HSE06": 786.71, "PBEsol": 786.82}, {"member": "hydroxylated monoclinic HfO₂(-111), with 2.3 terminal OH and 2.3 bridging OH per nm²", "note": "2p3/2 of Co in CCTBA, bonded to 5 C and Co; its sort is unchecked against measurements", "r²SCAN": 786.65, "HSE06": 786.44, "PBEsol": 786.56}], "agreement": {"margin": 0.1, "all methods": {"on_each_member's_sign": {"agree": 3, "disagree": 0}, "on_each_pair's_order": {"agree": 3, "disagree": 0}}, "HSE06 against r²SCAN": {"on_each_member's_sign": {"agree": 3, "disagree": 0}, "on_each_pair's_order": {"agree": 3, "disagree": 0}, "mean_difference": -0.137, "mean_absolute_difference_as_percent_of_the_mean_size": 0.0, "mean_absolute_difference_in_changes_between_members_as_percent_of_their_mean_size": 15.7}, "PBEsol against r²SCAN": {"on_each_member's_sign": {"agree": 3, "disagree": 0}, "on_each_pair's_order": {"agree": 3, "disagree": 0}, "mean_difference": -0.0967, "mean_absolute_difference_as_percent_of_the_mean_size": 0.0, "mean_absolute_difference_in_changes_between_members_as_percent_of_their_mean_size": 5.0}}}, {"quantity": "shift from free CCTBA's Co bonded to 5 C and Co, in eV", "methods_and_checks": ["Plane-wave PAW DFT in VASP 6.6.1, as the difference of total energies with and without a core hole, corrected on a surface for the hole's periodic images. Each functional takes the same structure, which r²SCAN+rVV10 in our DFT code relaxed, mostly from a learned potential's proposal. Each element's binding energies are tied to one measured line, so the functionals' agreement on their size shows little, and it's their changes between members that test them. The runs have a frozen core, and on our test molecules r²SCAN's 2p shifts of Al, Si, P and S were on average 6 to 7% larger than all-electron PySCF's, by up to 0.6 eV, and some metals' were off by as large a share or more. A small shift whose initial- and final-state parts nearly cancel can be off by a larger one. A member with unlike atoms of an element gives the sort that its note names. Unless the quantity names an element, that atom can be of another element from one member to the next, as the one that binds comes first. Outside metals each face has its own zero, its vacuum level, so a change of binding energy between faces includes that of their potentials, and spectra wouldn't show it as it stands. Members can differ in their site and coverage, and their own records have the known errors."], "members": [{"member": "bare monoclinic HfO₂(-111)", "note": "2p3/2 of Co in CCTBA, bonded to 5 C and Co; counted from free CCTBA's Co bonded to 5 C and Co; its sort is unchecked against measurements", "r²SCAN": -1.19, "HSE06": -0.99, "PBEsol": -1.31}, {"member": "fluorinated monoclinic HfO₂(-111), with 18.3 F per nm²", "note": "2p3/2 of Co in CCTBA, bonded to 5 C and Co; counted from free CCTBA's Co bonded to 5 C and Co; its sort is unchecked against measurements", "r²SCAN": 0.02, "PBEsol": -0.04}, {"member": "hydroxylated monoclinic HfO₂(-111), with 2.3 terminal OH and 2.3 bridging OH per nm²", "note": "2p3/2 of Co in CCTBA, bonded to 5 C and Co; counted from free CCTBA's Co bonded to 5 C and Co; its sort is unchecked against measurements", "r²SCAN": -0.22, "HSE06": -0.21, "PBEsol": -0.3}]}, {"quantity": "O 1s binding energy from the clean face's vacuum level, in eV", "methods_and_checks": ["Plane-wave PAW DFT in VASP 6.6.1, as the difference of total energies with and without a core hole, corrected on a surface for the hole's periodic images. Each functional takes the same structure, which r²SCAN+rVV10 in our DFT code relaxed, mostly from a learned potential's proposal. Each element's binding energies are tied to one measured line, so the functionals' agreement on their size shows little, and it's their changes between members that test them. The runs have a frozen core, and on our test molecules r²SCAN's 2p shifts of Al, Si, P and S were on average 6 to 7% larger than all-electron PySCF's, by up to 0.6 eV, and some metals' were off by as large a share or more. A small shift whose initial- and final-state parts nearly cancel can be off by a larger one. A member with unlike atoms of an element gives the sort that its note names. Unless the quantity names an element, that atom can be of another element from one member to the next, as the one that binds comes first. Outside metals each face has its own zero, its vacuum level, so a change of binding energy between faces includes that of their potentials, and spectra wouldn't show it as it stands. Members can differ in their site and coverage, and their own records have the known errors."], "members": [{"member": "bare monoclinic HfO₂(-111)", "note": "1s of O in CCTBA, bonded to C, and to Hf of the surface; the mean of 1 at 536.47 and 2 at 538.51 in r²SCAN; its sort is unchecked against measurements", "r²SCAN": 537.83, "HSE06": 537.75, "PBEsol": 537.86}, {"member": "fluorinated monoclinic HfO₂(-111), with 18.3 F per nm²", "note": "1s of O in CCTBA, bonded to C, and to Hf of the surface; its sort is unchecked against measurements", "r²SCAN": 539.66, "HSE06": 539.58, "PBEsol": 539.63}, {"member": "hydroxylated monoclinic HfO₂(-111), with 2.3 terminal OH and 2.3 bridging OH per nm²", "note": "1s of O in CCTBA, bonded to C, and to Hf of the surface; its sort is unchecked against measurements", "r²SCAN": 539.37, "HSE06": 539.35, "PBEsol": 539.31}], "agreement": {"margin": 0.1, "all methods": {"on_each_member's_sign": {"agree": 3, "disagree": 0}, "on_each_pair's_order": {"agree": 3, "disagree": 0}}, "HSE06 against r²SCAN": {"on_each_member's_sign": {"agree": 3, "disagree": 0}, "on_each_pair's_order": {"agree": 3, "disagree": 0}, "mean_absolute_difference_as_percent_of_the_mean_size": 0.0, "mean_absolute_difference_in_changes_between_members_as_percent_of_their_mean_size": 3.3}, "PBEsol against r²SCAN": {"on_each_member's_sign": {"agree": 3, "disagree": 0}, "on_each_pair's_order": {"agree": 3, "disagree": 0}, "mean_difference": -0.02, "mean_absolute_difference_as_percent_of_the_mean_size": 0.0, "mean_absolute_difference_in_changes_between_members_as_percent_of_their_mean_size": 4.9}}}, {"quantity": "shift from free CCTBA's O bonded to C, in eV", "methods_and_checks": ["Plane-wave PAW DFT in VASP 6.6.1, as the difference of total energies with and without a core hole, corrected on a surface for the hole's periodic images. Each functional takes the same structure, which r²SCAN+rVV10 in our DFT code relaxed, mostly from a learned potential's proposal. Each element's binding energies are tied to one measured line, so the functionals' agreement on their size shows little, and it's their changes between members that test them. The runs have a frozen core, and on our test molecules r²SCAN's 2p shifts of Al, Si, P and S were on average 6 to 7% larger than all-electron PySCF's, by up to 0.6 eV, and some metals' were off by as large a share or more. A small shift whose initial- and final-state parts nearly cancel can be off by a larger one. A member with unlike atoms of an element gives the sort that its note names. Unless the quantity names an element, that atom can be of another element from one member to the next, as the one that binds comes first. Outside metals each face has its own zero, its vacuum level, so a change of binding energy between faces includes that of their potentials, and spectra wouldn't show it as it stands. Members can differ in their site and coverage, and their own records have the known errors."], "members": [{"member": "bare monoclinic HfO₂(-111)", "note": "1s of O in CCTBA, bonded to C, and to Hf of the surface; the mean of 1 at -3.05 and 2 at -1.01 in r²SCAN; counted from free CCTBA's O bonded to C; its sort is unchecked against measurements", "r²SCAN": -1.69, "HSE06": -1.76, "PBEsol": -1.68}, {"member": "fluorinated monoclinic HfO₂(-111), with 18.3 F per nm²", "note": "1s of O in CCTBA, bonded to C, and to Hf of the surface; counted from free CCTBA's O bonded to C; its sort is unchecked against measurements", "r²SCAN": 0.2, "HSE06": 0.12, "PBEsol": 0.14}, {"member": "hydroxylated monoclinic HfO₂(-111), with 2.3 terminal OH and 2.3 bridging OH per nm²", "note": "1s of O in CCTBA, bonded to C, and to Hf of the surface; counted from free CCTBA's O bonded to C; its sort is unchecked against measurements", "r²SCAN": -0.15, "HSE06": -0.16, "PBEsol": -0.24}], "agreement": {"margin": 0.1, "all methods": {"on_each_member's_sign": {"agree": 3, "disagree": 0}, "on_each_pair's_order": {"agree": 3, "disagree": 0}}, "HSE06 against r²SCAN": {"on_each_member's_sign": {"agree": 3, "disagree": 0}, "on_each_pair's_order": {"agree": 3, "disagree": 0}, "mean_difference": -0.0533, "mean_absolute_difference_as_percent_of_the_mean_size": 7.8, "mean_absolute_difference_in_changes_between_members_as_percent_of_their_mean_size": 3.7}, "PBEsol against r²SCAN": {"on_each_member's_sign": {"agree": 3, "disagree": 0}, "on_each_pair's_order": {"agree": 3, "disagree": 0}, "mean_difference": -0.0467, "mean_absolute_difference_as_percent_of_the_mean_size": 7.8, "mean_absolute_difference_in_changes_between_members_as_percent_of_their_mean_size": 5.3}}}, {"quantity": "C 1s binding energy from the clean face's vacuum level, in eV", "methods_and_checks": ["Plane-wave PAW DFT in VASP 6.6.1, as the difference of total energies with and without a core hole, corrected on a surface for the hole's periodic images. Each functional takes the same structure, which r²SCAN+rVV10 in our DFT code relaxed, mostly from a learned potential's proposal. Each element's binding energies are tied to one measured line, so the functionals' agreement on their size shows little, and it's their changes between members that test them. The runs have a frozen core, and on our test molecules r²SCAN's 2p shifts of Al, Si, P and S were on average 6 to 7% larger than all-electron PySCF's, by up to 0.6 eV, and some metals' were off by as large a share or more. A small shift whose initial- and final-state parts nearly cancel can be off by a larger one. A member with unlike atoms of an element gives the sort that its note names. Unless the quantity names an element, that atom can be of another element from one member to the next, as the one that binds comes first. Outside metals each face has its own zero, its vacuum level, so a change of binding energy between faces includes that of their potentials, and spectra wouldn't show it as it stands. Members can differ in their site and coverage, and their own records have the known errors."], "members": [{"member": "bare monoclinic HfO₂(-111)", "note": "1s of C in CCTBA, bonded to O and Co, and to O of the surface; its own record has a doubt; its sort is unchecked against measurements. Its energy was slow to settle, probably as electrons drifted into a level that the hole pulls down, so every functional's value may include some or all of that transfer.", "HSE06": 292.57, "PBEsol": 292.26}, {"member": "fluorinated monoclinic HfO₂(-111), with 18.3 F per nm²", "note": "1s of C in CCTBA, bonded to O and Co; the mean of 5 at 293.20 and 1 at 293.25 in r²SCAN; its own record has a doubt; its sort is unchecked against measurements. At least one line's energy was slow to settle, probably as electrons drifted into a level that the hole pulls down, so every functional's value may include some or all of that transfer.", "HSE06": 293.56, "PBEsol": 293.17}, {"member": "hydroxylated monoclinic HfO₂(-111), with 2.3 terminal OH and 2.3 bridging OH per nm²", "note": "1s of C in CCTBA, bonded to O and Co; its own record has a doubt; its sort is unchecked against measurements. Its energy was slow to settle, probably as electrons drifted into a level that the hole pulls down, so every functional's value may include some or all of that transfer.", "HSE06": 293.57, "PBEsol": 293.12}]}, {"quantity": "shift from free CCTBA's C bonded to O and Co, in eV", "methods_and_checks": ["Plane-wave PAW DFT in VASP 6.6.1, as the difference of total energies with and without a core hole, corrected on a surface for the hole's periodic images. Each functional takes the same structure, which r²SCAN+rVV10 in our DFT code relaxed, mostly from a learned potential's proposal. Each element's binding energies are tied to one measured line, so the functionals' agreement on their size shows little, and it's their changes between members that test them. The runs have a frozen core, and on our test molecules r²SCAN's 2p shifts of Al, Si, P and S were on average 6 to 7% larger than all-electron PySCF's, by up to 0.6 eV, and some metals' were off by as large a share or more. A small shift whose initial- and final-state parts nearly cancel can be off by a larger one. A member with unlike atoms of an element gives the sort that its note names. Unless the quantity names an element, that atom can be of another element from one member to the next, as the one that binds comes first. Outside metals each face has its own zero, its vacuum level, so a change of binding energy between faces includes that of their potentials, and spectra wouldn't show it as it stands. Members can differ in their site and coverage, and their own records have the known errors."], "members": [{"member": "bare monoclinic HfO₂(-111)", "note": "1s of C in CCTBA, bonded to O and Co, and to O of the surface; counted from free CCTBA's C bonded to O and Co (the mean of 6 such atoms, at 293.23 eV in r²SCAN, which lie from 293.15 to 293.38); its own record has a doubt; its sort is unchecked against measurements. Its energy was slow to settle, probably as electrons drifted into a level that the hole pulls down, so every functional's value may include some or all of that transfer.", "HSE06": -1.02, "PBEsol": -0.98}, {"member": "fluorinated monoclinic HfO₂(-111), with 18.3 F per nm²", "note": "1s of C in CCTBA, bonded to O and Co; the mean of 5 at 0.05 and 1 at 0.10 in r²SCAN; counted from free CCTBA's C bonded to O and Co; its own record has a doubt; its sort is unchecked against measurements. At least one line's energy was slow to settle, probably as electrons drifted into a level that the hole pulls down, so every functional's value may include some or all of that transfer. Of its like atoms that share a line, only the one with the hole gives the shift. They differ in the gas, so a step to another member can include a change of atom.", "PBEsol": 0.01}, {"member": "hydroxylated monoclinic HfO₂(-111), with 2.3 terminal OH and 2.3 bridging OH per nm²", "note": "1s of C in CCTBA, bonded to O and Co; counted from free CCTBA's C bonded to O and Co (the mean of 6 such atoms, at 293.23 eV in r²SCAN, which lie from 293.15 to 293.38); its own record has a doubt; its sort is unchecked against measurements. Its energy was slow to settle, probably as electrons drifted into a level that the hole pulls down, so every functional's value may include some or all of that transfer.", "HSE06": -0.02, "PBEsol": -0.13}]}, {"quantity": "shift from free CCTBA's C bonded to 2 C and 2 Co, in eV", "methods_and_checks": ["Plane-wave PAW DFT in VASP 6.6.1, as the difference of total energies with and without a core hole, corrected on a surface for the hole's periodic images. Each functional takes the same structure, which r²SCAN+rVV10 in our DFT code relaxed, mostly from a learned potential's proposal. Each element's binding energies are tied to one measured line, so the functionals' agreement on their size shows little, and it's their changes between members that test them. The runs have a frozen core, and on our test molecules r²SCAN's 2p shifts of Al, Si, P and S were on average 6 to 7% larger than all-electron PySCF's, by up to 0.6 eV, and some metals' were off by as large a share or more. A small shift whose initial- and final-state parts nearly cancel can be off by a larger one. A member with unlike atoms of an element gives the sort that its note names. Unless the quantity names an element, that atom can be of another element from one member to the next, as the one that binds comes first. Outside metals each face has its own zero, its vacuum level, so a change of binding energy between faces includes that of their potentials, and spectra wouldn't show it as it stands. Members can differ in their site and coverage, and their own records have the known errors."], "members": [{"member": "bare monoclinic HfO₂(-111)", "note": "1s of C in CCTBA, bonded to 2 C and 2 Co; counted from free CCTBA's C bonded to 2 C and 2 Co; its sort is unchecked against measurements", "r²SCAN": -1.17, "HSE06": -1.12, "PBEsol": -1.22}, {"member": "fluorinated monoclinic HfO₂(-111), with 18.3 F per nm²", "note": "1s of C in CCTBA, bonded to 2 C and 2 Co; counted from free CCTBA's C bonded to 2 C and 2 Co; its sort is unchecked against measurements", "r²SCAN": 0.14, "HSE06": 0.15, "PBEsol": 0.08}, {"member": "hydroxylated monoclinic HfO₂(-111), with 2.3 terminal OH and 2.3 bridging OH per nm²", "note": "1s of C in CCTBA, bonded to 2 C and 2 Co; counted from free CCTBA's C bonded to 2 C and 2 Co; its sort is unchecked against measurements", "r²SCAN": -0.14, "PBEsol": -0.22}]}, {"quantity": "shift from free CCTBA's C bonded to H, C and 2 Co, in eV", "methods_and_checks": ["Plane-wave PAW DFT in VASP 6.6.1, as the difference of total energies with and without a core hole, corrected on a surface for the hole's periodic images. Each functional takes the same structure, which r²SCAN+rVV10 in our DFT code relaxed, mostly from a learned potential's proposal. Each element's binding energies are tied to one measured line, so the functionals' agreement on their size shows little, and it's their changes between members that test them. The runs have a frozen core, and on our test molecules r²SCAN's 2p shifts of Al, Si, P and S were on average 6 to 7% larger than all-electron PySCF's, by up to 0.6 eV, and some metals' were off by as large a share or more. A small shift whose initial- and final-state parts nearly cancel can be off by a larger one. A member with unlike atoms of an element gives the sort that its note names. Unless the quantity names an element, that atom can be of another element from one member to the next, as the one that binds comes first. Outside metals each face has its own zero, its vacuum level, so a change of binding energy between faces includes that of their potentials, and spectra wouldn't show it as it stands. Members can differ in their site and coverage, and their own records have the known errors."], "members": [{"member": "bare monoclinic HfO₂(-111)", "note": "1s of C in CCTBA, bonded to H, C and 2 Co; counted from free CCTBA's C bonded to H, C and 2 Co; its sort is unchecked against measurements", "r²SCAN": -1.3, "HSE06": -1.23, "PBEsol": -1.35}, {"member": "fluorinated monoclinic HfO₂(-111), with 18.3 F per nm²", "note": "1s of C in CCTBA, bonded to H, C and 2 Co; counted from free CCTBA's C bonded to H, C and 2 Co; its sort is unchecked against measurements"}, {"member": "hydroxylated monoclinic HfO₂(-111), with 2.3 terminal OH and 2.3 bridging OH per nm²", "note": "1s of C in CCTBA, bonded to H, C and 2 Co; counted from free CCTBA's C bonded to H, C and 2 Co; its sort is unchecked against measurements", "r²SCAN": -0.2, "HSE06": -0.17, "PBEsol": -0.28}]}, {"quantity": "shift from free CCTBA's C bonded to 3 H and C, in eV", "methods_and_checks": ["Plane-wave PAW DFT in VASP 6.6.1, as the difference of total energies with and without a core hole, corrected on a surface for the hole's periodic images. Each functional takes the same structure, which r²SCAN+rVV10 in our DFT code relaxed, mostly from a learned potential's proposal. Each element's binding energies are tied to one measured line, so the functionals' agreement on their size shows little, and it's their changes between members that test them. The runs have a frozen core, and on our test molecules r²SCAN's 2p shifts of Al, Si, P and S were on average 6 to 7% larger than all-electron PySCF's, by up to 0.6 eV, and some metals' were off by as large a share or more. A small shift whose initial- and final-state parts nearly cancel can be off by a larger one. A member with unlike atoms of an element gives the sort that its note names. Unless the quantity names an element, that atom can be of another element from one member to the next, as the one that binds comes first. Outside metals each face has its own zero, its vacuum level, so a change of binding energy between faces includes that of their potentials, and spectra wouldn't show it as it stands. Members can differ in their site and coverage, and their own records have the known errors."], "members": [{"member": "bare monoclinic HfO₂(-111)", "note": "1s of C in CCTBA, bonded to 3 H and C; counted from free CCTBA's C bonded to 3 H and C; its sort is unchecked against measurements", "r²SCAN": -0.98, "HSE06": -0.96, "PBEsol": -1.02}, {"member": "fluorinated monoclinic HfO₂(-111), with 18.3 F per nm²", "note": "1s of C in CCTBA, bonded to 3 H and C; counted from free CCTBA's C bonded to 3 H and C; its sort is unchecked against measurements", "r²SCAN": 0.2, "HSE06": 0.2, "PBEsol": 0.15}, {"member": "hydroxylated monoclinic HfO₂(-111), with 2.3 terminal OH and 2.3 bridging OH per nm²", "note": "1s of C in CCTBA, bonded to 3 H and C; counted from free CCTBA's C bonded to 3 H and C; its sort is unchecked against measurements", "HSE06": -0.03}]}, {"quantity": "shift from the substrate's own line, of a surface atom that the species has changed, in eV", "methods_and_checks": ["Plane-wave PAW DFT in VASP 6.6.1, as the difference of total energies with and without a core hole, corrected on a surface for the hole's periodic images. Each functional takes the same structure, which r²SCAN+rVV10 in our DFT code relaxed, mostly from a learned potential's proposal. Each element's binding energies are tied to one measured line, so the functionals' agreement on their size shows little, and it's their changes between members that test them. The runs have a frozen core, and on our test molecules r²SCAN's 2p shifts of Al, Si, P and S were on average 6 to 7% larger than all-electron PySCF's, by up to 0.6 eV, and some metals' were off by as large a share or more. A small shift whose initial- and final-state parts nearly cancel can be off by a larger one. A member with unlike atoms of an element gives the sort that its note names. Unless the quantity names an element, that atom can be of another element from one member to the next, as the one that binds comes first. Outside metals each face has its own zero, its vacuum level, so a change of binding energy between faces includes that of their potentials, and spectra wouldn't show it as it stands. Members can differ in their site and coverage, and their own records have the known errors."], "members": [{"member": "bare monoclinic HfO₂(-111)", "note": "4f7/2 of surface Hf bonded to 6 O, and to O of the species; its own record has a doubt; its sort is unchecked against measurements. Its energy was slow to settle, probably as electrons drifted into a level that the hole pulls down, so every functional's value may include some or all of that transfer.", "HSE06": 0.13, "PBEsol": 0.1}, {"member": "fluorinated monoclinic HfO₂(-111), with 18.3 F per nm²", "note": "4f7/2 of surface Hf bonded to 3 O and 4 F, and to O of the species; its own record has a doubt; its sort is unchecked against measurements. Its energy was slow to settle, probably as electrons drifted into a level that the hole pulls down, so every functional's value may include some or all of that transfer.", "PBEsol": 0.97}, {"member": "hydroxylated monoclinic HfO₂(-111), with 2.3 terminal OH and 2.3 bridging OH per nm²", "note": "4f7/2 of surface Hf bonded to 6 O, and to O of the species; its own record has a doubt; its sort is unchecked against measurements. Its energy was slow to settle, probably as electrons drifted into a level that the hole pulls down, so every functional's value may include some or all of that transfer.", "HSE06": 0.33, "PBEsol": 0.27}]}, {"quantity": "shift from free CCTBA's C bonded to 4 C, in eV", "methods_and_checks": ["Plane-wave PAW DFT in VASP 6.6.1, as the difference of total energies with and without a core hole, corrected on a surface for the hole's periodic images. Each functional takes the same structure, which r²SCAN+rVV10 in our DFT code relaxed, mostly from a learned potential's proposal. Each element's binding energies are tied to one measured line, so the functionals' agreement on their size shows little, and it's their changes between members that test them. The runs have a frozen core, and on our test molecules r²SCAN's 2p shifts of Al, Si, P and S were on average 6 to 7% larger than all-electron PySCF's, by up to 0.6 eV, and some metals' were off by as large a share or more. A small shift whose initial- and final-state parts nearly cancel can be off by a larger one. A member with unlike atoms of an element gives the sort that its note names. Unless the quantity names an element, that atom can be of another element from one member to the next, as the one that binds comes first. Outside metals each face has its own zero, its vacuum level, so a change of binding energy between faces includes that of their potentials, and spectra wouldn't show it as it stands. Members can differ in their site and coverage, and their own records have the known errors."], "members": [{"member": "fluorinated monoclinic HfO₂(-111), with 18.3 F per nm²", "note": "1s of C in CCTBA, bonded to 4 C; counted from free CCTBA's C bonded to 4 C; its sort is unchecked against measurements", "r²SCAN": 0.14, "HSE06": 0.15, "PBEsol": 0.09}, {"member": "hydroxylated monoclinic HfO₂(-111), with 2.3 terminal OH and 2.3 bridging OH per nm²", "note": "1s of C in CCTBA, bonded to 4 C; counted from free CCTBA's C bonded to 4 C; its sort is unchecked against measurements", "r²SCAN": -0.08, "PBEsol": -0.15}]}]}